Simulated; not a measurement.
{"formula": "K2Li3FeO4", "space_group": "P2_1/c", "property": "Bader charges", "method": {"name": "r²SCAN+U (U = 2.5 eV on Fe), with Bader's analysis of the density", "program": "our DFT code", "known_error": "In our tests on over 100 crystals, our DFT code's and VASP's mean charges of an element differed by 0.01 e in the median, and by about 0.3 e at most, in perchlorates, where our DFT code's match a calculation with all the electrons."}, "notes": ["A Bader charge is not an oxidation state: in a salt it's usually smaller, and in an alloy it also counts how the atoms share the space.", "Our own script averages the atoms' charges, and gives any maximum of the density on a bond between two like atoms of a non-metal or metalloid to those atoms.", "The remaining notes are on the crystal's structure and ground state.", "In our tests on oxides, the gap in r²SCAN with a U missed measured ones by 0.5 eV on average, and was about as often too wide as too narrow.", "r²SCAN+U can choose the wrong magnetic order, or give one to a crystal that really has none."], "structure": {"cell": {"a": 5.546, "b": 8.745, "c": 10.975, "beta": 111.3}, "sites": [["K", "4e", 0.2019, 0.007, 0.3605], ["K", "4e", 0.2182, 0.2257, 0.6081], ["Li", "4e", 0.1194, 0.7386, 0.7007], ["Li", "4e", 0.1256, 0.0079, 0.9286], ["Li", "4e", 0.404, 0.5349, 0.2967], ["Fe", "4e", 0.4001, 0.712, 0.563], ["O", "4e", 0.2426, 0.549, 0.6225], ["O", "4e", 0.2418, 0.1763, 0.8553], ["O", "4e", 0.265, 0.6895, 0.3791], ["O", "4e", 0.2803, 0.6063, 0.1154]], "relaxed_in": "r²SCAN+U (U = 2.5 eV on Fe)", "starting_structure": "a calculated one from the Materials Project"}, "values": {"mean_charges_e": {"K": 0.8, "Li": 0.88, "Fe": 1.67, "O": -1.48}, "mean_basin_volumes_Å3": {"K": 18.1, "Li": 3.0, "Fe": 9.8, "O": 17.3}}, "ground_state": {"method": "r²SCAN+U", "program": "our DFT code", "energy_above_hull_meV_per_atom": 0, "magnetic_order": "antiferromagnetic"}, "run_times": {"this_property": ["Our DFT code, r²SCAN+U single point with Bader charges (40 atoms, 84 k-points, spin-polarised): 93 s on 16 vCPUs (AMD EPYC)."]}}